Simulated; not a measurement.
{"formula": "BaTiO3", "space_group": "P4mm", "property": "band gap", "method": {"name": "HSE06, without phonons or spin–orbit coupling, but for the values that name the coupling", "program": "dft", "known_error": "In our tests on 25 oxides of early transition metals to which it gave 2 to 4 eV, HSE06 missed the measured gap, mostly an edge of absorption, by 0.4 eV on average, and was usually too wide."}, "values": {"band_gap_eV": 3.31, "gap_type": "indirect", "valence_top_at": "A", "conduction_bottom_at": "Γ", "least_direct_gap_eV": 3.77, "least_direct_gap_at": "Γ", "band_gap_with_spin_orbit_eV": 3.31}, "measured": ["The measured band gap is 3.2 eV, at an unstated temperature, on a bulk sample, taken here to be of the form with space group P4mm (quoted by Rault et al., arXiv:1302.4603, 2013).", "A measured gap includes the effects of vibrations and of spin–orbit coupling, which usually narrow it, and an optical one is lower again by the exciton's binding. Where the gap is indirect, a value that isn't said to be direct or indirect may be the lowest direct gap.", "Measured: band gap 3.3 eV (tetragonal).", "Measured: band gap 3.2 eV.", "Measured: band gap 3.3 eV (n-type).", "Measured: smallest direct gap 3.05 eV (298 K, optical absorption).", "Measured: smallest direct gap 3.05 eV (tetragonal, single crystal, 298 K, from k^2 extrapolation, optical absorption edge)."], "structure": {"cell": {"a": 3.972, "c": 4.113}, "sites": [["Ba", "1a", 0, 0, 0], ["Ti", "1b", 0.5, 0.5, 0.4819], ["O", "1b", 0.5, 0.5, 0.0391], ["O", "2c", 0.5, 0, 0.5221]], "relaxed_in": "r²SCAN", "starting_structure": "a measured one from the Crystallography Open Database"}, "ground_state": {"method": "r²SCAN", "program": "dft", "energy_above_hull_meV_per_atom": 0, "band_gap_eV": 2.23, "magnetic_order": "none"}, "notes_on_the_results": {"notes": ["Spin–orbit coupling doesn't change the gap in r²SCAN on this structure, and so is taken not to change HSE06's."]}, "run_times": {"this_property": ["HSE06 single point (5 atoms, 128 k-points): 6 s on 16 vCPUs (AMD EPYC).", "r²SCAN+SOC single point with band energies (5 atoms, 128 k-points, with a search for the band edges): 55 s on 4 vCPUs (Intel Xeon).", "Together these used 5.3 vCPU-minutes.", "Of these, the runs added for a study of the band edges with spin–orbit coupling used 3.7 vCPU-minutes."]}}